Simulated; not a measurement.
{"material": "amorphous SiO₂/largely crystalline HfO₂ with an oxide layer of 75% Sn and 25% Al", "family": "dipole layers between amorphous silica and largely crystalline hafnia", "design": {"dopant": "Sn", "codopant": "Al", "share": 25}, "added_cations_1e14_per_cm2": {"Al": 1.81, "Sn": 5.44}, "method": "Learned potentials made this structure. NEP89 quenched the two films, and PET-MAD relaxed them, and then, with every mass set to 25 u, melted the middle of the stack at 5000 K, held it at 3200 K for 4.5 ps, cooled it to 1400 K in 9 ps and then to 100 K, and relaxed it. r²SCAN at 500 eV (PAW, Γ point, dipole correction) then relaxed it for up to 12 steps, towards 0.12 eV/Å. Atoms tagged 0 stayed where the potentials put them, and those tagged 2 moved as one body. The undoped stacks' and crystalline oxides' values were calculated beforehand in the DFT code, with the same PAW files. A threshold shift is the vacuum step of a blank, which is the same stack with a layer of HfO₂, less this stack's.", "check_against_measurements": "This method missed its check: for six elements, differences between mean shifts were 0.32 V off, where 0.25 was allowed and predicting no change gives 0.44. That supports a large change's direction, and not its size. The other quantities are unchecked. Measured with Al alone, in other stacks: +40 mV for each 10¹⁴/cm² (Suarez-Segovia et al., IEEE Electron Device Letters), and +0.12 V for 0.56 nm of its oxide (Zheng et al., IEEE Transactions on Electron Devices, 2022). No measured shift was compared for Sn.", "limits": "There is no silicon channel, gate metal or fixed charge, and the layer was put at the interface by hand. The potentials have no explicit long-range electrostatics. PET-MAD's energies favour large dipoles more than r²SCAN's do, so it probably exaggerates differences between layers. The slab's free faces can set its gap. The melt's height is fixed by an assumed volume for each oxide, which the added thickness mostly repeats.", "note": "This is one small glass. Its step scatters from glass to glass by 0.6 to 1.2 V, depending on the layer, so only the mean of many is a prediction. A state's shares are as the DFT code divides it among the atoms, and another division would give other shares.", "zero_of_the_shifts": "The blank only adds HfO₂ to HfO₂, which should shift nothing, yet its vacuum step lies 0.26 ± 0.05 V from that of the stack with no layer, for an unknown cause. So the zero of these shifts is unsure by about that much, and those from the blank were mostly more negative than the measured ones.", "threshold_shift_of_all_cells_V": {"mean": 0.015, "standard_error": 0.067, "cells": 117, "mean_from_the_stack_with_no_layer": 0.282}, "r2SCAN": {"vacuum_step_hafnia_less_silica_eV": -1.867, "slab_gap_eV": 2.898, "highest_filled_state_shares": {"Si": 0.0, "O": 0.95, "Hf": 0.05, "Al": 0.0, "Sn": 0.0}, "lowest_empty_state_shares": {"Si": 0.01, "O": 0.57, "Hf": 0.08, "Al": 0.0, "Sn": 0.34}, "threshold_shift_V": -0.066, "largest_force_left_eV_per_angstrom": 0.038, "dopants": {"Al": {"effective_coordination_number": 3.87, "oxygen_bond_angstrom": 1.758, "share_of_its_oxygens_on_Si": 0.5, "share_of_its_oxygens_on_Hf": 0.38}, "Sn": {"effective_coordination_number": 5.06, "oxygen_bond_angstrom": 2.043, "share_of_its_oxygens_on_Si": 0.26, "share_of_its_oxygens_on_Hf": 0.61}}, "Si_O_Si_bridges": 43, "oxygens_on_one_Si": 10, "O_O_bonds": 0}, "structure_from_the_learned_potentials": {"cell_angstrom": [10.5, 10.5, 29.0], "elements": "Si O O O O Si Si O O O Si O Si O O Si Si O Si Si O O O O O O O Si O O Si O O O O O O O Si O Si Si O O Si O Si O O O O Si O O O O Si O O O Si O O Si O O Si O O Si Si Si O Hf Hf O O O O O O O O Hf O Hf O O O O O Hf O Hf O Hf O O O O O Hf Hf O O Hf Hf O O O O O Hf Hf O O O O Hf Hf O O O O Hf Hf O O O O Hf Hf O O Hf Hf O Hf Hf O O O Hf O O O O O O O O O Al Al Sn O Sn O Sn O Sn O Sn O Sn O O", "tags": "00000101101101110010101010110010110000110110010101101101111000011010010022122212111111222121212112212111221211122211112212211211122222211221221111111111111111111111111", "positions_angstrom": [[2.89, 8.423, 5.746], [7.888, 6.806, 6.094], [8.286, 2.009, 7.072], [9.665, 8.575, 5.598], [4.387, 8.602, 5.171], [1.793, 3.022, 15.101], [6.776, 9.222, 8.628], [4.314, 3.442, 9.7], [10.216, 1.099, 18.35], [8.072, 8.752, 7.764], [9.543, 1.444, 12.439], [0.475, 5.525, 10.016], [1.938, 3.24, 6.813], [7.332, 0.034, 9.379], [8.362, 5.509, 13.008], [9.367, 5.642, 9.88], [1.843, 8.073, 8.287], [3.144, 2.26, 6.333], [8.946, 7.011, 12.538], [1.388, 6.0, 6.288], [6.331, 2.043, 10.512], [4.971, 0.527, 5.581], [1.884, 8.993, 12.582], [1.742, 9.541, 5.389], [8.722, 4.343, 10.667], [8.966, 5.626, 8.282], [8.976, 6.922, 10.862], [9.116, 4.264, 12.269], [0.643, 9.047, 7.746], [0.4, 2.81, 6.509], [0.735, 1.106, 9.945], [2.182, 4.626, 6.05], [3.768, 9.457, 10.853], [8.848, 2.828, 12.961], [7.006, 9.18, 5.336], [5.868, 2.868, 6.025], [1.496, 6.551, 7.819], [10.315, 5.756, 5.99], [2.202, 9.121, 10.949], [6.032, 8.366, 9.836], [8.16, 8.385, 6.169], [7.026, 0.622, 10.86], [8.357, 0.624, 11.738], [10.125, 0.452, 6.118], [8.85, 5.644, 6.659], [0.998, 10.092, 10.45], [0.329, 9.528, 6.208], [2.03, 7.938, 9.861], [4.987, 1.571, 8.085], [2.289, 1.587, 9.868], [2.137, 6.307, 12.065], [9.874, 1.693, 7.09], [0.04, 1.843, 11.208], [6.026, 10.2, 11.708], [2.157, 7.042, 5.311], [7.84, 8.073, 13.037], [5.255, 8.862, 11.229], [2.273, 3.94, 11.027], [10.348, 7.315, 13.244], [5.635, 9.435, 7.501], [4.702, 1.822, 6.492], [6.578, 3.609, 8.387], [3.113, 8.473, 7.363], [1.294, 5.151, 11.378], [5.751, 9.015, 15.414], [1.97, 3.516, 8.398], [2.745, 3.139, 9.754], [10.328, 1.296, 8.575], [8.047, 4.34, 6.195], [5.59, 2.625, 9.201], [7.188, 3.207, 6.917], [5.518, 9.542, 5.887], [3.432, 2.103, 22.002], [10.431, 0.633, 23.395], [1.258, 7.185, 18.313], [6.927, 2.103, 22.006], [5.176, 4.59, 23.772], [5.182, 7.032, 23.822], [5.243, 8.753, 20.115], [5.183, 9.84, 23.768], [5.491, 5.713, 14.694], [3.649, 10.488, 14.392], [6.562, 3.509, 17.546], [3.395, 9.963, 19.59], [8.61, 4.34, 16.503], [10.44, 4.793, 19.778], [10.428, 4.631, 21.814], [10.426, 7.354, 22.009], [10.436, 9.882, 21.81], [0.744, 4.243, 15.113], [1.684, 9.837, 23.766], [5.466, 7.364, 18.497], [3.429, 4.632, 21.816], [3.403, 4.739, 19.672], [10.429, 2.106, 22.008], [8.764, 7.581, 17.303], [2.622, 7.123, 14.765], [3.43, 7.352, 22.012], [8.677, 4.59, 23.77], [0.02, 9.023, 17.906], [6.934, 7.35, 22.003], [1.667, 2.161, 18.381], [10.285, 0.125, 16.448], [7.27, 1.395, 18.879], [1.684, 1.779, 23.818], [3.432, 0.633, 23.393], [5.231, 2.303, 18.502], [8.675, 7.035, 23.829], [8.458, 1.306, 16.396], [10.413, 6.605, 16.624], [8.881, 3.473, 19.907], [3.436, 9.877, 21.811], [6.93, 5.884, 23.399], [8.678, 3.22, 22.297], [5.009, 3.411, 20.151], [4.974, 0.702, 19.74], [3.408, 3.216, 18.189], [0.122, 3.823, 17.92], [6.928, 0.635, 23.397], [8.679, 8.47, 22.294], [6.955, 9.076, 18.024], [1.677, 4.587, 23.77], [8.683, 9.843, 23.762], [4.657, 6.208, 19.776], [8.525, 2.773, 17.976], [1.679, 8.468, 22.294], [1.75, 0.752, 19.936], [1.664, 8.666, 19.946], [2.937, 0.534, 17.826], [5.177, 1.784, 23.824], [5.178, 3.223, 22.297], [5.182, 8.468, 22.295], [1.673, 7.029, 23.824], [6.93, 9.88, 21.813], [10.425, 5.883, 23.4], [6.839, 10.158, 19.775], [1.588, 3.429, 20.101], [1.68, 3.221, 22.294], [3.426, 5.882, 23.402], [9.898, 6.589, 19.016], [8.677, 1.783, 23.824], [6.931, 4.628, 21.815], [0.074, 10.037, 19.721], [7.271, 6.457, 18.161], [8.777, 9.288, 16.049], [10.239, 0.55, 13.621], [1.705, 5.962, 19.869], [7.655, 6.916, 15.677], [4.952, 5.95, 17.096], [8.7, 9.305, 20.119], [5.146, 7.799, 12.438], [1.221, 1.947, 16.296], [10.307, 4.85, 16.392], [1.584, 7.302, 13.354], [3.49, 5.653, 15.701], [3.817, 8.645, 17.833], [7.049, 10.308, 16.334], [2.426, 5.852, 17.454], [1.75, 0.179, 13.828], [0.191, 4.565, 12.409], [6.758, 5.242, 16.413], [1.911, 2.154, 13.749], [6.281, 7.506, 14.077], [1.337, 9.774, 15.577], [3.833, 10.0, 16.252], [3.246, 3.712, 15.435], [5.382, 0.798, 16.828]]}, "structure_after_r2SCAN": {"cell_angstrom": [10.5, 10.5, 29.0], "elements": "Si O O O O Si Si O O O Si O Si O O Si Si O Si Si O O O O O O O Si O O Si O O O O O O O Si O Si Si O O Si O Si O O O O Si O O O O Si O O O Si O O Si O O Si O O Si Si Si O Hf Hf O O O O O O O O Hf O Hf O O O O O Hf O Hf O Hf O O O O O Hf Hf O O Hf Hf O O O O O Hf Hf O O O O Hf Hf O O O O Hf Hf O O O O Hf Hf O O Hf Hf O Hf Hf O O O Hf O O O O O O O O O Al Al Sn O Sn O Sn O Sn O Sn O Sn O O", "tags": "00000101101101110010101010110010110000110110010101101101111000011010010022122212111111222121212112212111221211122211112212211211122222211221221111111111111111111111111", "positions_angstrom": [[2.89, 8.423, 5.746], [7.888, 6.806, 6.094], [8.286, 2.009, 7.072], [9.665, 8.575, 5.598], [4.387, 8.602, 5.171], [1.514, 3.278, 14.71], [6.776, 9.222, 8.628], [4.282, 3.442, 9.703], [9.831, 1.319, 17.822], [8.072, 8.752, 7.764], [9.286, 1.558, 12.475], [0.395, 5.673, 10.02], [1.938, 3.24, 6.813], [7.343, -0.007, 9.458], [8.302, 5.659, 12.952], [9.292, 5.733, 9.856], [1.843, 8.073, 8.287], [3.144, 2.26, 6.333], [8.736, 7.183, 12.406], [1.388, 6.0, 6.288], [6.286, 2.059, 10.498], [4.971, 0.527, 5.581], [1.771, 9.187, 12.47], [1.742, 9.541, 5.389], [8.625, 4.444, 10.634], [8.966, 5.626, 8.282], [8.831, 7.035, 10.75], [9.013, 4.391, 12.223], [0.643, 9.047, 7.746], [0.4, 2.81, 6.509], [0.622, 1.178, 9.978], [2.182, 4.626, 6.05], [3.636, 9.629, 10.617], [8.684, 2.985, 12.951], [7.006, 9.18, 5.336], [5.868, 2.868, 6.025], [1.496, 6.551, 7.819], [10.315, 5.756, 5.99], [2.106, 9.215, 10.841], [5.943, 8.375, 9.778], [8.16, 8.385, 6.169], [6.892, 0.62, 10.885], [8.079, 0.666, 11.955], [10.125, 0.452, 6.118], [8.85, 5.644, 6.659], [0.896, 10.139, 10.325], [0.329, 9.528, 6.208], [1.968, 7.939, 9.872], [4.987, 1.571, 8.085], [2.134, 1.762, 10.116], [1.931, 6.465, 12.179], [9.874, 1.693, 7.09], [-0.226, 1.788, 11.214], [5.814, 10.224, 11.65], [2.157, 7.042, 5.311], [7.516, 8.169, 12.752], [5.059, 8.928, 11.055], [2.325, 4.236, 10.98], [10.096, 7.637, 13.122], [5.635, 9.435, 7.501], [4.702, 1.822, 6.492], [6.578, 3.609, 8.387], [3.113, 8.473, 7.363], [1.212, 5.305, 11.372], [5.36, 9.148, 15.066], [1.97, 3.516, 8.398], [2.7, 3.253, 9.802], [10.328, 1.296, 8.575], [8.047, 4.34, 6.195], [5.56, 2.647, 9.185], [7.188, 3.207, 6.917], [5.518, 9.542, 5.887], [3.001, 2.377, 21.529], [10.0, 0.907, 22.922], [0.926, 7.429, 17.896], [6.496, 2.377, 21.534], [4.746, 4.864, 23.299], [4.751, 7.306, 23.35], [4.84, 9.015, 19.663], [4.752, 10.114, 23.295], [5.172, 5.843, 14.386], [3.479, 10.905, 14.098], [6.208, 3.675, 17.086], [2.992, 10.213, 19.168], [8.274, 4.537, 16.079], [10.043, 5.039, 19.322], [9.997, 4.905, 21.342], [9.995, 7.628, 21.537], [10.006, 10.156, 21.338], [0.555, 4.57, 14.816], [1.253, 10.111, 23.293], [5.1, 7.573, 18.128], [2.998, 4.906, 21.343], [2.987, 5.018, 19.157], [9.998, 2.38, 21.536], [8.407, 7.819, 16.969], [2.369, 7.461, 14.728], [2.999, 7.626, 21.539], [8.246, 4.864, 23.297], [-0.328, 9.245, 17.446], [6.503, 7.624, 21.53], [1.288, 2.393, 17.943], [9.939, 0.312, 15.912], [6.901, 1.624, 18.454], [1.253, 2.053, 23.345], [3.001, 0.907, 22.92], [4.825, 2.525, 18.061], [8.245, 7.309, 23.357], [8.068, 1.49, 15.926], [10.082, 6.828, 16.248], [8.49, 3.705, 19.44], [3.005, 10.151, 21.338], [6.499, 6.158, 22.926], [8.247, 3.494, 21.824], [4.59, 3.683, 19.662], [4.577, 0.957, 19.325], [3.019, 3.431, 17.705], [-0.243, 4.033, 17.485], [6.498, 0.909, 22.924], [8.248, 8.744, 21.822], [6.591, 9.275, 17.59], [1.246, 4.861, 23.298], [8.253, 10.117, 23.29], [4.242, 6.481, 19.412], [8.176, 2.945, 17.528], [1.248, 8.742, 21.821], [1.318, 1.002, 19.5], [1.251, 8.925, 19.509], [2.581, 0.767, 17.429], [4.746, 2.058, 23.352], [4.748, 3.496, 21.824], [4.752, 8.742, 21.823], [1.242, 7.303, 23.351], [6.499, 10.154, 21.341], [9.994, 6.157, 22.927], [6.431, 10.402, 19.313], [1.198, 3.694, 19.632], [1.249, 3.495, 21.822], [2.996, 6.156, 22.929], [9.523, 6.857, 18.602], [8.247, 2.057, 23.351], [6.5, 4.902, 21.342], [-0.335, 10.285, 19.238], [6.917, 6.663, 17.817], [8.413, 9.482, 15.631], [10.016, 0.717, 13.696], [1.285, 6.236, 19.478], [7.312, 7.102, 15.353], [4.62, 6.098, 16.788], [8.294, 9.527, 19.638], [4.782, 7.855, 12.219], [0.921, 2.189, 15.846], [9.956, 5.088, 16.0], [1.318, 7.589, 13.316], [3.18, 5.816, 15.399], [3.379, 8.808, 17.462], [6.668, 10.497, 15.892], [2.121, 5.98, 17.181], [1.609, 0.469, 13.548], [0.101, 4.594, 12.305], [6.429, 5.428, 16.077], [1.565, 2.428, 13.33], [5.956, 7.635, 13.807], [1.227, 9.992, 15.289], [3.433, 10.142, 15.887], [3.002, 3.908, 14.978], [5.012, 0.933, 16.467]]}, "run_times": ["melt and quench of 2 cells with the learned potential PET-MAD, 64 runs (167 atoms): 3,048 to 6,376 s each on 4 vCPUs (AMD EPYC, Intel Xeon).", "r²SCAN relaxation, 128 runs (167 atoms): 121 to 1,069 s each on 16 vCPUs (AMD EPYC, Intel Xeon).", "HSE06 single point, 2 runs (167 atoms): 649 to 962 s each on 16 vCPUs (Intel Xeon)."]}